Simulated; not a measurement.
{"formula": "MnZn4Po5", "space_group": "I-4", "property": "relaxed structure and formation energy", "method": {"name": "r²SCAN+rVV10", "program": "our DFT code", "known_error": "On compounds with a large volume per atom in our tests, it missed measured formation enthalpies by 0.06 eV per atom and volumes by 1.7% on average."}, "notes": ["DFT took every step of the relaxation. No distortion of lower symmetry was looked for, except any that an order of spins or orbitals brings, so the crystal may be unstable against one.", "The values with spin–orbit coupling rest on a further run, with no atom moved and the spins started along c. All the others leave it out. In our tests on six compounds, our DFT code and VASP differed by 0.01 eV per atom on average in the coupling's effect on the formation energy.", "The hull is built from a list of measured and predicted phases of these elements, in the same method. Most of those were relaxed by a learned potential and then loosely by DFT, which in a few left the potential's cell as it was.", "In our tests the cohesive energies of 22 transition metals missed by 0.4 eV per atom on average, and a compound carries its elements' errors in proportion.", "Without spin–orbit coupling, which lowers free atoms of Tl, Pb, Bi and Po, the cohesive energy is too high.", "The density takes Po's mass number as 209.", "A label such as Po1 counts that element's sites, in the structure's order.", "Nearly all the compounds of Po from which the hull is built are copies of like elements' compounds, so a missing competing phase is likelier than usual.", "Polonium has no stable isotope, so this crystal is radioactive.", "Its gap is called direct or indirect in the zone of the magnetic cell, which is twice as large as the crystal's primitive cell and folds its bands.", "Without spin–orbit coupling, the gap in r²SCAN+rVV10 of a compound of Pb, Bi or Po can be far wider than the real one, as it is in PbTe and Bi₂Te₃.", "With spin–orbit coupling a gap in r²SCAN+rVV10 is usually too narrow, so it needn't be nearer the real one than the gap without.", "r²SCAN+rVV10 can choose the wrong magnetic order, or give one to a crystal that really has none."], "values": {"formation_energy_eV_per_atom": -0.259, "energy_above_hull_meV_per_atom": 14, "cohesive_energy_eV_per_atom": 2.5, "band_gap_eV": 0.52, "gap_is_direct": true, "least_direct_gap_eV": 0.52, "density_g_per_cm3": 7.14, "volume_Å3_per_atom": 31.67, "magnetic_order": "antiferromagnetic", "kind_of_order_is_decided_in_this_method": true, "net_moment_μB_per_formula_unit": 0.0, "formation_energy_with_spin_orbit_eV_per_atom": -0.159, "band_gap_with_spin_orbit_eV": 0.0, "dimensions_of_bonding": 3, "is_polar": false, "nearest_neighbours_Å": {"Zn–Po": 2.72, "Mn–Po": 2.8}, "neighbours": {"Mn": "4 Po at 2.80 Å [tetrahedron]", "Zn": "4 Po (2 at 2.72 and 2 at 2.73 Å) [tetrahedron]", "Po1": "4 Zn at 2.73 Å [tetrahedron]", "Po2": "3 Zn (2 at 2.72 and 1 at 2.73 Å) and 1 Mn at 2.80 Å"}, "lowest_mixture_of_other_formulas": [{"formula": "ZnPo", "space_group": "F-43m", "share_of_atoms": 0.8, "formation_energy_eV_per_atom": -0.272}, {"formula": "MnPo", "space_group": "P6_3/mmc", "share_of_atoms": 0.2, "formation_energy_eV_per_atom": -0.277, "structure_is_by_analogy": true}], "energy_above_that_mixture_meV_per_atom": 14}, "structure": {"cell": {"a": 10.001, "c": 6.332}, "sites": [["Mn", "2a", 0, 0, 0], ["Zn", "8g", 0.1001, 0.3022, 0.5007], ["Po", "2c", 0, 0.5, 0.25], ["Po", "8g", 0.1023, 0.7967, 0.7428]], "relaxed_in": "r²SCAN+rVV10", "before_relaxation": {"source": "a guess, made by putting other elements into another crystal's structure, with its cell estimated from like compounds, by learned potentials and a fit to DFT's volumes", "space_group": "I-4", "cell": {"a": 10.101, "c": 6.383}, "sites": [["Mn", "2a", 0, 0, 0], ["Zn", "8g", 0.0988, 0.3023, 0.5015], ["Po", "2c", 0, 0.5, 0.25], ["Po", "8g", 0.1033, 0.7965, 0.7434]]}}, "notes_on_the_results": {"notes": ["The formation energy is relative to antiferromagnetic δ-Mn (lower in r²SCAN+rVV10 than its usual form), hcp Zn and simple cubic Po.", "Another structure of this formula, one built by analogy with a form of Zn₄MnSe₅, in space group Cm, lies 1 meV per atom below the crystal, which counts as a tie, and has nearly the same volume.", "The relaxed crystal is itself among the listed phases, one built by analogy with a form of Cd₄MnTe₅.", "With spin–orbit coupling any gap is at most 0.03 eV."]}, "run_times": {"relaxation_and_ground_state": ["Our DFT code, r²SCAN+rVV10 single point, 4 runs (10 atoms, spin-polarised): from 53 s (45 k-points, light settings) to 1.9 min (32 k-points) on 4 vCPUs (Intel Xeon), summing to 4.8 min.", "Our DFT code, r²SCAN+rVV10 single point, 6 runs (spin-polarised): from 36 s (20 atoms, 24 k-points, light settings) to 1.9 min (10 atoms, 192 k-points) on 16 vCPUs (Intel Xeon), summing to 7.0 min.", "Our DFT code, r²SCAN+rVV10 relaxation (10 atoms, 160 k-points, spin-polarised, 8 steps): 7.5 min on 16 vCPUs (Intel Xeon).", "Our DFT code, r²SCAN+rVV10 single point with band energies, 3 runs (20 atoms, spin-polarised): from 60 s (24 k-points, bands at 9 k-points) to 2.0 min (80 k-points, bands at 47 k-points) on 16 vCPUs, summing to 4.5 min.", "Our DFT code, r²SCAN+rVV10+SOC single point with band energies (20 atoms, 24 k-points, bands at 9 k-points): 12 min on 16 vCPUs (Intel Xeon).", "Together these used 8.6 vCPU-hours."]}}